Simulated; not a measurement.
{"formula": "Ca4As2S", "space_group": "I-42d", "property": "surface energy and band edges", "of": {"face": "(1 0 1)", "terminations": ["As, with CaS at 0.75 Å beneath it as cut", "CaS, with 2 Ca at 0.83 Å beneath it as cut"]}, "method": {"name": "r²SCAN on a slab", "program": "dft"}, "notes": ["The cut breaks 10.9 Ca–As (2.91 to 3.26 Å) and 10.9 Ca–S (2.89 to 3.26 Å) bonds per nm², for the two new faces together.", "The slab's two sides differ, so its energy and stress are their means, and any pair of numbers is in the order of the terminations.", "The slab is bare and stoichiometric. A learned potential (PET-OMat) chose its cut.", "The remaining notes are on the crystal's structure and ground state.", "The gap in r²SCAN is typically 20 to 30% too narrow, by our tests."], "caution": "Some of these results are doubtful; see the notes after them.", "structure": {"cell": {"a": 8.803, "c": 8.877}, "sites": [["Ca", "16e", 0.0694, 0.1849, 0.3102], ["As", "8d", 0.3679, 0.25, 0.125], ["S", "4a", 0, 0, 0]], "relaxed_in": "r²SCAN", "starting_structure": "a calculated one from the Alexandria database", "slab": {"atoms": 42, "thickness_A": 18.8, "surface_cell": {"a": 7.65, "b": 7.65, "gamma": 70.3}}}, "values": {"mean_surface_energy_J_per_m2": null, "ionisation_energy_eV": null, "electron_affinity_eV": null}, "ground_state": {"method": "r²SCAN", "program": "dft", "energy_above_hull_meV_per_atom": 17, "magnetic_order": "none"}, "notes_on_the_results": {"notes": ["As cut, the slab has an electric field inside, from a polar cut or from charge that passes between its sides, and it wasn't relaxed. Another termination of this face needn't have one. Such a field tilts a slab's levels, and makes its energy depend on its thickness. So its figures are unreliable, and none is given as a value."], "on_the_method": {"known_error": "None applies, since it gives no value."}}, "run_times": {"this_property": ["The learned potential PET-OMat, first guess at the structure, which DFT may not use (14 atoms): 6 s on 4 vCPUs (AMD EPYC).", "The learned potential PET-OMat, screening and relaxations of candidate slabs, 4 runs (at most 128 atoms): from 66 s (1 face) to 5.0 min (12 faces) on 16 vCPUs, summing to 8.5 min.", "r²SCAN single point, 31 runs: from 9 s (28 atoms, 36 k-points) to 7.6 min (84 atoms, 32 k-points, cell with vacuum) on 16 vCPUs, summing to 56 min.", "r²SCAN single point, 5 runs: from 12 s (14 atoms, 36 k-points) to 76 s (42 atoms, 4 k-points, cell with vacuum) on 4 vCPUs (Intel Xeon), summing to 2.7 min.", "r²SCAN relaxation in a fixed cell, 8 runs (cell with vacuum): from 15 s (42 atoms, 4 k-points, 5 steps) to 8.6 min (140 atoms, 6 k-points, 7 steps) on 16 vCPUs, summing to 16 min.", "r²SCAN single point with band energies, 5 runs (cell with vacuum): from 96 s (70 atoms, 9 k-points, bands at 20 k-points) to 14 min (140 atoms, 8 k-points, bands at 17 k-points) on 16 vCPUs, summing to 25 min.", "r²SCAN single point with band energies (14 atoms, 3×3×3 k-mesh, bands at 1 k-point): 8 s on 4 vCPUs (Intel Xeon).", "HSE06 single point with band energies (14 atoms, 3×3×3 k-mesh, bands at 1 k-point): 13 s on 16 vCPUs (AMD EPYC).", "HSE06 single point, 4 runs (cell with vacuum): from 41 s (42 atoms, 4 k-points) to 8.9 min (56 atoms, 6 k-points) on 16 vCPUs, summing to 13 min.", "r²SCAN single point, 4 runs: from 9 s (14 atoms, 54 k-points) to 4.1 min (42 atoms, 9 k-points, cell with vacuum) on 4 vCPUs, summing to 8.1 min.", "r²SCAN relaxation in a fixed cell, 2 runs (42 atoms, 4 k-points, cell with vacuum): 69 s (5 steps) and 79 s (4 steps) on 4 vCPUs.", "Together these used 32 vCPU-hours.", "These runs were for 9 cuts of its faces together."]}}